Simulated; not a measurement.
{"material": "MnSb on InGaP₂(001)", "family": "semiconductors under one contact", "design": {"semiconductor": "InGaP2", "face": "(001)", "contact": "MnSb"}, "method": "Our DFT code. The contact is strained by up to 7% to fit the semiconductor's face, in up to eight orientations. For each, the learned potential PET-MAD searches where the two crystals end and how their outer atoms lie. Cells are ranked by its interface energy plus its energy for straining 1 nm of the contact. The lowest four, of those within 0.4 J/m² of the lowest, are relaxed in r²SCAN with PAW at 480 eV. Each alternates semiconductor and contact, with no vacuum and two interfaces, which are searched separately. Unless the face is polar, its barrier is the mean of the two. The electrostatic potential in the semiconductor's middle places the bulk's HSE06 band edges against r²SCAN's Fermi level, and the result is the mean over the cells. A cell's k-mesh is shifted to leave out the zone's centre and its other high-symmetry points, so that r²SCAN's narrow gap holds the Fermi level back less. VASP supplied the edges' small steps from the k-mesh to the true extrema, and the valence edge's rise by spin–orbit coupling.", "check_against_measurements": {"summary": "The calculated electron barriers were compared with 84 published values, for cleanly laid metals and a few silicides on 16 semiconductors, and their difference between two semiconductors under one contact was 0.42 eV off (root mean square), or 0.38 eV without two partly finished cases. Diamond, SiC, GaN and ZnO were then set aside, as their barriers had been 0.6 to 1.2 eV off in separate checks of changing the contact, and on the other eleven it was 0.30 eV off, against 0.58 eV for predicting none, with barriers that were 0.16 eV too low on average, and nearly 0.4 eV on ZnS, ZnTe and CdTe. The difference between two contacts on one III–V crystal was worse than predicting none, and so was that between two nitrides or other such compounds on Si or Ge. On Ge, counting a later comparison, six of the seven contacts that were calculated under 0.35 eV measure 0.49 to 0.60. The ordered alloys, InAs, GaSb, AlSb, AlP, BP, BAs, BeTe, CdSe, the polar faces of CdS, compound contacts on any of these but Si and Ge, hole barriers, interface energies and the effect of changing the face are unchecked.", "properties": {"electron barrier": {"bar": "missed, with an error in a change of 0.42 eV, against a bar of 0.40 and 1.50 for predicting no change, once two partly finished cases are counted", "least_change_taken_as_resolved": "0.45 eV"}}, "failed": {"a barrier's change between two contacts on one III–V crystal": "an error in a change of 0.22 eV, against a bar of 0.40 and 0.17 for predicting no change", "a barrier's change between two nitrides or other such compounds on Si or Ge": "an error in a change of 0.36 eV, against a bar of 0.40 and 0.26 for predicting no change"}}, "no_result": "2 of its 2 cells gave no result, as their electrons didn't reach self-consistency, their distances or energies were impossible, or their runs were lost.", "run_times": ["structure search with the learned potential PET-MAD, 3 runs (176 to 194 atoms): 635 to 856 s each on 16 vCPUs (AMD EPYC, Intel Xeon)."]}